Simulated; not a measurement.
{"material": "amorphous La₀.₈Al₀.₂O₁.₅ on Ge", "family": "amorphous insulators on silicon, germanium and other cubic channels", "design": {"channel": "Ge", "host": "La", "guest": "Al", "share": 0.2, "nitrogen": 0}, "what": "one periodic stack of amorphous La₀.₈Al₀.₂O₁.₅ and Ge(001), with two interfaces", "formula": "Al9La37Ge88O85", "method": "A stack is periodic, with two abrupt interfaces on Ge(001), and has no native oxide, interlayer, hydrogen or fixed charge. The insulator has just enough extra anions to take the electrons of the faces' cut bonds. The insulator was melted and quenched between the faces by the learned potential PET-MAD, with every mass set to 25 u, under restraints that keep the channel whole, its back bonds free of anions, the anions apart and the film unpolarised. Then r²SCAN relaxed it for up to about eight steps at one k-point, with the channel's inner planes held, and lined up the two sides by the potentials at their atoms. The insulator's edges are medians over 6 cells of the glass alone, which PET-MAD quenched and r²SCAN relaxed. They are from PBE0 with 1/ε∞ of exact exchange, in one snapshot of PET-MAD's zero-point and 300 K vibrations. The channel's edges are HSE06's at r²SCAN's lattice, with the valence edge raised as spin–orbit coupling raises r²SCAN's. The code is our DFT code, but for the channel's lattice and spin–orbit shift and the glass's ε∞, which are VASP's.", "check_against_measurements": {"summary": "This method failed its check, against internal photoemission from one group on 12 channels and photoemission from seven groups on silicon. Between channels, a change in the insulator's conduction edge over the channel's valence edge was 0.68 eV off (root mean square), where 0.5 was allowed and predicting no change gives 0.70. A change of insulator was 0.69 eV off for electrons, against 0.64, and 0.87 for holes, against 0.92. Without silica, both were about twice as far off as predicting no change. Against internal photoemission, the conduction edges of insulators other than silica lay 0.5 eV too low on silicon, on average, and 0.5 eV too high on germanium. Barriers for holes were 0.7 eV too high on average, and Al₂O₃'s and HfO₂'s on silicon 0.9 to 2.3 eV too high. Nine of the alloy channels weren't compared, SiGe among them. The channel's gap, which the barrier for electrons subtracts, is unchecked, as are the density, the permittivity and the bonds.", "properties": {}}, "caveats": ["The potential feels no long-range field, and it sets where the ions near the interface end up, and so the interface's dipole. Melting eight pairs again in r²SCAN moved their mean barriers by up to 0.7 eV, and the standard errors leave that out.", "A stack has a gap if r²SCAN gives it over 0.3 eV at its one k-point. The others are averaged in, and the mean is unsound if they are the majority.", "By our own rule, a cell is partly crystallised if its cations' strongest Bragg peak is over half a perfect crystal's. Glassy ones have 0.15 to 0.4 of it, and some lie between.", "The hybrid's gaps of these glasses can miss those of real films by about 2 eV either way. Silica's is 9.9 eV against a measured 8.9 (Afanas'ev and Stesmans, 2000)."], "against_photoemission": "This very pair wasn't compared. In the check's Hf₂La₂O₇ on Ge, the insulator's conduction edge over the channel's valence edge is 0.71 eV above one group's measured value, and the barrier for holes is 0.65 eV below what follows from that group's gap of the insulator. This design may miss by another amount.", "this_stack": {"electron_barrier_ev": 2.884, "hole_barrier_ev": 1.986, "r2scan_gap_at_one_k_point_ev": 0.894}, "mean_of_all_stacks": {"electron_barrier_ev": 2.79, "hole_barrier_ev": 2.079, "percent_with_a_gap": 70.0}, "partly_crystallised": false, "strongest_bragg_peak_of_the_cations": 0.292, "mean_atom_of_the_channel_faces": {"bonds_to_insulator_anions": 2.0, "bonds_to_insulator_cations": 0.0, "bonds_along_the_face": 0.0, "share_with_under_four_bonds": 0.0}, "largest_force_left_ev_angstrom": 0.276, "quench_ps": 13.8, "structure_from_learned_potential": {"lattice_angstrom": [[11.361, 0.0, 0.0], [0.0, 11.361, 0.0], [0.0, 0.0, 32.577]], "sites_fractional": [["Ge", 0.975, 0.963, 0.4455], ["Ge", 0.2682, 0.2444, 0.427], ["Ge", 0.025, 0.5109, 0.4428], ["Ge", 0.2347, 0.7274, 0.4374], ["Ge", 0.5327, 0.0298, 0.4367], ["Ge", 0.7456, 0.2306, 0.4269], ["Ge", 0.473, 0.4602, 0.4416], ["Ge", 0.7564, 0.7528, 0.4359], ["Ge", 0.1243, 0.373, 0.3934], ["Ge", 0.3891, 0.1158, 0.3878], ["Ge", 0.1184, 0.8666, 0.3958], ["Ge", 0.3766, 0.6142, 0.3965], ["Ge", 0.6215, 0.3752, 0.3923], ["Ge", 0.8817, 0.1029, 0.3925], ["Ge", 0.6262, 0.8741, 0.394], ["Ge", 0.8847, 0.6214, 0.3954], ["Ge", 0.9983, 0.2454, 0.3506], ["Ge", 0.2459, 0.994, 0.3504], ["Ge", 0.9993, 0.7478, 0.3492], ["Ge", 0.2493, 0.4988, 0.3497], ["Ge", 0.5029, 0.252, 0.3468], ["Ge", 0.748, 0.9944, 0.3482], ["Ge", 0.4976, 0.7465, 0.3517], ["Ge", 0.7515, 0.5023, 0.3508], ["Ge", 0.125, 0.125, 0.3051], ["Ge", 0.375, 0.375, 0.3051], ["Ge", 0.125, 0.625, 0.3051], ["Ge", 0.375, 0.875, 0.3051], ["Ge", 0.625, 0.125, 0.3051], ["Ge", 0.875, 0.375, 0.3051], ["Ge", 0.625, 0.625, 0.3051], ["Ge", 0.875, 0.875, 0.3051], ["Ge", 0.0, 0.0, 0.2616], ["Ge", 0.25, 0.25, 0.2616], ["Ge", 0.0, 0.5, 0.2616], ["Ge", 0.25, 0.75, 0.2616], ["Ge", 0.5, 0.0, 0.2616], ["Ge", 0.75, 0.25, 0.2616], ["Ge", 0.5, 0.5, 0.2616], ["Ge", 0.75, 0.75, 0.2616], ["Ge", 0.125, 0.375, 0.218], ["Ge", 0.375, 0.125, 0.218], ["Ge", 0.125, 0.875, 0.218], ["Ge", 0.375, 0.625, 0.218], ["Ge", 0.625, 0.375, 0.218], ["Ge", 0.875, 0.125, 0.218], ["Ge", 0.625, 0.875, 0.218], ["Ge", 0.875, 0.625, 0.218], ["Ge", 0.0, 0.25, 0.1744], ["Ge", 0.25, 0.0, 0.1744], ["Ge", 0.0, 0.75, 0.1744], ["Ge", 0.25, 0.5, 0.1744], ["Ge", 0.5, 0.25, 0.1744], ["Ge", 0.75, 0.0, 0.1744], ["Ge", 0.5, 0.75, 0.1744], ["Ge", 0.75, 0.5, 0.1744], ["Ge", 0.125, 0.125, 0.1308], ["Ge", 0.375, 0.375, 0.1308], ["Ge", 0.125, 0.625, 0.1308], ["Ge", 0.375, 0.875, 0.1308], ["Ge", 0.625, 0.125, 0.1308], ["Ge", 0.875, 0.375, 0.1308], ["Ge", 0.625, 0.625, 0.1308], ["Ge", 0.875, 0.875, 0.1308], ["Ge", 0.0008, 0.0, 0.0845], ["Ge", 0.2476, 0.2521, 0.0872], ["Ge", 0.999, 0.5084, 0.0848], ["Ge", 0.2451, 0.7531, 0.0849], ["Ge", 0.5069, 0.9993, 0.0861], ["Ge", 0.7521, 0.2456, 0.088], ["Ge", 0.4981, 0.5059, 0.0884], ["Ge", 0.7483, 0.7553, 0.0834], ["Ge", 0.1303, 0.3835, 0.0425], ["Ge", 0.3816, 0.131, 0.047], ["Ge", 0.1236, 0.8784, 0.0376], ["Ge", 0.3787, 0.6317, 0.0428], ["Ge", 0.6304, 0.3813, 0.0499], ["Ge", 0.874, 0.126, 0.0409], ["Ge", 0.6345, 0.8899, 0.0361], ["Ge", 0.8793, 0.6386, 0.0382], ["Ge", 0.9818, 0.2776, 0.0031], ["Ge", 0.2764, 0.9985, 0.002], ["Ge", 0.9803, 0.7797, 0.9891], ["Ge", 0.2826, 0.4813, 0.9991], ["Ge", 0.4998, 0.2688, 0.0065], ["Ge", 0.7751, 0.0031, 0.9859], ["Ge", 0.4821, 0.7797, 0.9981], ["Ge", 0.7609, 0.4872, 0.0038], ["O", 0.0421, 0.7483, 0.8453], ["O", 0.854, 0.7827, 0.775], ["O", 0.137, 0.7693, 0.7517], ["La", 0.4988, 0.9427, 0.7099], ["La", 0.5298, 0.3157, 0.7082], ["Al", 0.139, 0.1552, 0.93], ["La", 0.1865, 0.9264, 0.7023], ["O", 0.6862, 0.6621, 0.4708], ["O", 0.2442, 0.2817, 0.64], ["O", 0.8346, 0.2938, 0.4646], ["La", 0.4208, 0.8752, 0.8998], ["Al", 0.6967, 0.0426, 0.8853], ["O", 0.0243, 0.6758, 0.6055], ["Al", 0.0683, 0.1181, 0.7852], ["O", 0.2058, 0.16, 0.4662], ["O", 0.516, 0.7302, 0.948], ["O", 0.7221, 0.1779, 0.8602], ["La", 0.3987, 0.1385, 0.6239], ["Al", 0.8104, 0.8582, 0.5232], ["O", 0.6979, 0.5529, 0.5577], ["O", 0.0031, 0.9927, 0.6663], ["O", 0.1481, 0.4654, 0.7532], ["O", 0.2776, 0.7857, 0.4843], ["O", 0.2757, 0.9816, 0.6428], ["O", 0.0914, 0.107, 0.7323], ["La", 0.7614, 0.4779, 0.4969], ["O", 0.4199, 0.1414, 0.7039], ["O", 0.2197, 0.2283, 0.8913], ["O", 0.5846, 0.9897, 0.7768], ["O", 0.7666, 0.0637, 0.9352], ["O", 0.9772, 0.2633, 0.6847], ["O", 0.4336, 0.2761, 0.836], ["La", 0.5243, 0.6647, 0.5409], ["O", 0.6357, 0.1424, 0.4554], ["Al", 0.962, 0.1133, 0.6989], ["La", 0.7474, 0.1103, 0.7869], ["O", 0.5453, 0.6709, 0.6135], ["O", 0.1761, 0.2083, 0.8096], ["La", 0.2538, 0.9758, 0.5143], ["La", 0.0236, 0.3278, 0.6149], ["O", 0.472, 0.7873, 0.8365], ["O", 0.9375, 0.6466, 0.6883], ["La", 0.8526, 0.8431, 0.7057], ["La", 0.6635, 0.7979, 0.7975], ["O", 0.5305, 0.4756, 0.4916], ["La", 0.8164, 0.6545, 0.6028], ["O", 0.0926, 0.9987, 0.8186], ["O", 0.3238, 0.956, 0.757], ["O", 0.8283, 0.208, 0.5995], ["La", 0.197, 0.3075, 0.7094], ["La", 0.4291, 0.2005, 0.9015], ["Al", 0.4474, 0.6397, 0.8224], ["O", 0.6804, 0.4568, 0.684], ["O", 0.0205, 0.7384, 0.9393], ["O", 0.6558, 0.8485, 0.5281], ["O", 0.8818, 0.8934, 0.9715], ["La", 0.4113, 0.1321, 0.786], ["O", 0.5465, 0.0304, 0.8941], ["O", 0.8153, 0.846, 0.6332], ["O", 0.7004, 0.3119, 0.5349], ["La", 0.0019, 0.9018, 0.5985], ["La", 0.1445, 0.627, 0.8964], ["O", 0.4104, 0.4919, 0.6834], ["O", 0.0409, 0.2193, 0.553], ["La", 0.2441, 0.8422, 0.8109], ["O", 0.0959, 0.4972, 0.8425], ["O", 0.1307, 0.4947, 0.6641], ["O", 0.7658, 0.9339, 0.8546], ["La", 0.7421, 0.3024, 0.9231], ["O", 0.681, 0.4988, 0.9582], ["La", 0.5673, 0.6373, 0.6814], ["O", 0.526, 0.9622, 0.6391], ["La", 0.3248, 0.4659, 0.6146], ["La", 0.1334, 0.6526, 0.5421], ["La", 0.8595, 0.1699, 0.5288], ["O", 0.7897, 0.4135, 0.8657], ["O", 0.3671, 0.3426, 0.4577], ["O", 0.399, 0.3772, 0.982], ["O", 0.5629, 0.3632, 0.8989], ["O", 0.4191, 0.5349, 0.8612], ["O", 0.081, 0.055, 0.8945], ["La", 0.355, 0.8101, 0.6167], ["La", 0.0023, 0.645, 0.7856], ["O", 0.0289, 0.0016, 0.4929], ["La", 0.9476, 0.3634, 0.8286], ["O", 0.3762, 0.8908, 0.9801], ["O", 0.0267, 0.2287, 0.9548], ["O", 0.6227, 0.2635, 0.771], ["O", 0.657, 0.7968, 0.7198], ["La", 0.8753, 0.4488, 0.7041], ["O", 0.4695, 0.3499, 0.5825], ["O", 0.844, 0.8664, 0.4663], ["O", 0.4716, 0.0051, 0.486], ["O", 0.3256, 0.6348, 0.5697], ["O", 0.843, 0.9809, 0.555], ["O", 0.2688, 0.5432, 0.9499], ["O", 0.256, 0.78, 0.8821], ["O", 0.9349, 0.1888, 0.7922], ["O", 0.8807, 0.4742, 0.7752], ["La", 0.6861, 0.3607, 0.6066], ["O", 0.4055, 0.7629, 0.6924], ["O", 0.8715, 0.4588, 0.6252], ["O", 0.5809, 0.5969, 0.799], ["O", 0.9827, 0.4776, 0.4933], ["O", 0.8288, 0.0579, 0.7192], ["O", 0.4272, 0.8742, 0.5529], ["O", 0.3221, 0.1585, 0.5472], ["Al", 0.1838, 0.1051, 0.8538], ["O", 0.5864, 0.083, 0.5586], ["La", 0.9623, 0.8987, 0.8789], ["La", 0.2653, 0.6172, 0.7207], ["Al", 0.0651, 0.6343, 0.6554], ["La", 0.1896, 0.3, 0.5219], ["O", 0.3212, 0.6316, 0.7916], ["La", 0.6098, 0.3992, 0.8283], ["La", 0.4873, 0.5279, 0.9291], ["O", 0.3218, 0.0319, 0.8508], ["O", 0.8986, 0.7489, 0.5441], ["O", 0.8667, 0.3762, 0.9851], ["O", 0.1577, 0.4477, 0.5695], ["O", 0.3569, 0.3247, 0.7551], ["O", 0.1695, 0.8529, 0.5644], ["O", 0.252, 0.0845, 0.9577], ["Al", 0.544, 0.9542, 0.5329], ["La", 0.7049, 0.037, 0.6178], ["O", 0.1761, 0.7394, 0.665], ["La", 0.5084, 0.2498, 0.5222], ["La", 0.2721, 0.4132, 0.8137], ["O", 0.1362, 0.6168, 0.459], ["O", 0.5974, 0.2132, 0.6456], ["O", 0.5697, 0.2085, 0.9641]]}, "structure_after_r2scan": {"lattice_angstrom": [[11.361, 0.0, 0.0], [0.0, 11.361, 0.0], [0.0, 0.0, 32.577]], "sites_fractional": [["Ge", 0.9677, 0.9642, 0.4433], ["Ge", 0.2759, 0.2506, 0.4279], ["Ge", 0.0249, 0.5176, 0.4388], ["Ge", 0.2359, 0.7289, 0.4356], ["Ge", 0.5279, 0.0283, 0.4363], ["Ge", 0.7439, 0.2319, 0.4313], ["Ge", 0.4777, 0.4693, 0.4395], ["Ge", 0.7601, 0.7487, 0.4316], ["Ge", 0.1274, 0.3728, 0.3937], ["Ge", 0.3888, 0.1192, 0.3872], ["Ge", 0.1179, 0.869, 0.3956], ["Ge", 0.3745, 0.616, 0.3947], ["Ge", 0.6259, 0.3757, 0.3934], ["Ge", 0.8749, 0.108, 0.3929], ["Ge", 0.6252, 0.8741, 0.3941], ["Ge", 0.8871, 0.6235, 0.3915], ["Ge", 0.9988, 0.2458, 0.3506], ["Ge", 0.2465, 0.9958, 0.3499], ["Ge", 0.0033, 0.7507, 0.3474], ["Ge", 0.2489, 0.4982, 0.3487], ["Ge", 0.5062, 0.2539, 0.3468], ["Ge", 0.7469, 0.9954, 0.3479], ["Ge", 0.4977, 0.7474, 0.3506], ["Ge", 0.7516, 0.5013, 0.3496], ["Ge", 0.125, 0.125, 0.3051], ["Ge", 0.375, 0.375, 0.3051], ["Ge", 0.125, 0.625, 0.3051], ["Ge", 0.375, 0.875, 0.3051], ["Ge", 0.625, 0.125, 0.3051], ["Ge", 0.875, 0.375, 0.3051], ["Ge", 0.625, 0.625, 0.3051], ["Ge", 0.875, 0.875, 0.3051], ["Ge", 0.0, 0.0, 0.2616], ["Ge", 0.25, 0.25, 0.2616], ["Ge", 0.0, 0.5, 0.2616], ["Ge", 0.25, 0.75, 0.2616], ["Ge", 0.5, 0.0, 0.2616], ["Ge", 0.75, 0.25, 0.2616], ["Ge", 0.5, 0.5, 0.2616], ["Ge", 0.75, 0.75, 0.2616], ["Ge", 0.125, 0.375, 0.218], ["Ge", 0.375, 0.125, 0.218], ["Ge", 0.125, 0.875, 0.218], ["Ge", 0.375, 0.625, 0.218], ["Ge", 0.625, 0.375, 0.218], ["Ge", 0.875, 0.125, 0.218], ["Ge", 0.625, 0.875, 0.218], ["Ge", 0.875, 0.625, 0.218], ["Ge", 0.0, 0.25, 0.1744], ["Ge", 0.25, 0.0, 0.1744], ["Ge", 0.0, 0.75, 0.1744], ["Ge", 0.25, 0.5, 0.1744], ["Ge", 0.5, 0.25, 0.1744], ["Ge", 0.75, 0.0, 0.1744], ["Ge", 0.5, 0.75, 0.1744], ["Ge", 0.75, 0.5, 0.1744], ["Ge", 0.125, 0.125, 0.1308], ["Ge", 0.375, 0.375, 0.1308], ["Ge", 0.125, 0.625, 0.1308], ["Ge", 0.375, 0.875, 0.1308], ["Ge", 0.625, 0.125, 0.1308], ["Ge", 0.875, 0.375, 0.1308], ["Ge", 0.625, 0.625, 0.1308], ["Ge", 0.875, 0.875, 0.1308], ["Ge", 0.9976, 0.0014, 0.0855], ["Ge", 0.2457, 0.2526, 0.0881], ["Ge", 0.9965, 0.5087, 0.0861], ["Ge", 0.2439, 0.7534, 0.086], ["Ge", 0.5041, 0.0005, 0.0867], ["Ge", 0.7494, 0.2474, 0.0885], ["Ge", 0.4979, 0.5055, 0.0892], ["Ge", 0.7458, 0.7554, 0.0842], ["Ge", 0.1234, 0.3813, 0.0443], ["Ge", 0.3775, 0.131, 0.0474], ["Ge", 0.1177, 0.8768, 0.0397], ["Ge", 0.3753, 0.6289, 0.0448], ["Ge", 0.6246, 0.3782, 0.0496], ["Ge", 0.8693, 0.1268, 0.0417], ["Ge", 0.6272, 0.8868, 0.0366], ["Ge", 0.8719, 0.6335, 0.0394], ["Ge", 0.9759, 0.2783, 0.0041], ["Ge", 0.269, 0.9957, 0.0048], ["Ge", 0.9733, 0.7756, 0.9927], ["Ge", 0.2717, 0.4833, 0.0027], ["Ge", 0.4904, 0.2697, 0.0062], ["Ge", 0.7697, 0.9998, 0.989], ["Ge", 0.4744, 0.7746, 0.9995], ["Ge", 0.7543, 0.4832, 0.0034], ["O", 0.998, 0.7264, 0.8494], ["O", 0.8178, 0.7812, 0.7767], ["O", 0.1048, 0.7594, 0.7535], ["La", 0.4635, 0.9303, 0.7129], ["La", 0.4913, 0.3056, 0.7076], ["Al", 0.1352, 0.1509, 0.9317], ["La", 0.1553, 0.9182, 0.7033], ["O", 0.6919, 0.6443, 0.4617], ["O", 0.1966, 0.2719, 0.6418], ["O", 0.8249, 0.2853, 0.4728], ["La", 0.3807, 0.8677, 0.9038], ["Al", 0.6693, 0.0263, 0.8914], ["O", 0.9893, 0.6758, 0.6045], ["Al", 0.0399, 0.0999, 0.79], ["O", 0.2285, 0.1694, 0.4699], ["O", 0.4979, 0.724, 0.9494], ["O", 0.6585, 0.1637, 0.8662], ["La", 0.3461, 0.1274, 0.6255], ["Al", 0.7956, 0.827, 0.5205], ["O", 0.6566, 0.5449, 0.5613], ["O", 0.9654, 0.9824, 0.6714], ["O", 0.1048, 0.4494, 0.7567], ["O", 0.2938, 0.7844, 0.4803], ["O", 0.2074, 0.9691, 0.6349], ["O", 0.0542, 0.0938, 0.7366], ["La", 0.7467, 0.4831, 0.5035], ["O", 0.3591, 0.1313, 0.7035], ["O", 0.2175, 0.2191, 0.8928], ["O", 0.5502, 0.9774, 0.78], ["O", 0.7527, 0.0578, 0.9387], ["O", 0.939, 0.2518, 0.6883], ["O", 0.416, 0.2772, 0.8346], ["La", 0.484, 0.6553, 0.542], ["O", 0.6323, 0.1364, 0.4557], ["Al", 0.9242, 0.1027, 0.7036], ["La", 0.7141, 0.0946, 0.7915], ["O", 0.5022, 0.6688, 0.6144], ["O", 0.1473, 0.197, 0.8118], ["La", 0.2406, 0.97, 0.5135], ["La", 0.9842, 0.3112, 0.6164], ["O", 0.4328, 0.7801, 0.8397], ["O", 0.8953, 0.6408, 0.6857], ["La", 0.8139, 0.8349, 0.7066], ["La", 0.6297, 0.789, 0.8016], ["O", 0.5208, 0.4938, 0.4902], ["La", 0.7814, 0.6522, 0.6034], ["O", 0.0747, 0.9838, 0.8231], ["O", 0.2934, 0.9465, 0.7582], ["O", 0.7817, 0.1878, 0.6034], ["La", 0.1613, 0.2917, 0.7124], ["La", 0.4287, 0.1904, 0.8975], ["Al", 0.4132, 0.6305, 0.8283], ["O", 0.6395, 0.4492, 0.6835], ["O", 0.0073, 0.7277, 0.9439], ["O", 0.6388, 0.8311, 0.5229], ["O", 0.8763, 0.891, 0.9759], ["La", 0.3804, 0.1268, 0.7862], ["O", 0.5243, 0.0025, 0.9056], ["O", 0.7684, 0.8401, 0.6362], ["O", 0.6594, 0.3055, 0.5358], ["La", 0.9947, 0.9027, 0.6033], ["La", 0.1262, 0.6162, 0.8978], ["O", 0.3695, 0.4844, 0.6827], ["O", 0.9834, 0.2041, 0.5548], ["La", 0.2225, 0.8311, 0.8112], ["O", 0.0779, 0.4819, 0.8473], ["O", 0.0909, 0.4913, 0.6642], ["O", 0.7453, 0.9285, 0.8587], ["La", 0.7279, 0.2987, 0.9216], ["O", 0.6725, 0.4953, 0.9586], ["La", 0.5256, 0.6292, 0.6813], ["O", 0.4728, 0.954, 0.641], ["La", 0.2792, 0.452, 0.6135], ["La", 0.092, 0.6379, 0.5412], ["La", 0.7956, 0.1429, 0.5332], ["O", 0.7849, 0.38, 0.8618], ["O", 0.3775, 0.3499, 0.4543], ["O", 0.3869, 0.3796, 0.9854], ["O", 0.5515, 0.3731, 0.8963], ["O", 0.3586, 0.5445, 0.8695], ["O", 0.0674, 0.0535, 0.8977], ["La", 0.3196, 0.8026, 0.616], ["La", 0.9624, 0.6445, 0.7876], ["O", 0.0269, 0.0225, 0.487], ["La", 0.9402, 0.3575, 0.8197], ["O", 0.3628, 0.8814, 0.985], ["O", 0.0299, 0.2317, 0.9572], ["O", 0.592, 0.2467, 0.7691], ["O", 0.6147, 0.7815, 0.7236], ["La", 0.8377, 0.4433, 0.7027], ["O", 0.4318, 0.3419, 0.5836], ["O", 0.8446, 0.8574, 0.4649], ["O", 0.4622, 0.0008, 0.4846], ["O", 0.2856, 0.6229, 0.5694], ["O", 0.8422, 0.9418, 0.553], ["O", 0.2493, 0.5435, 0.9544], ["O", 0.2052, 0.7941, 0.884], ["O", 0.9049, 0.1634, 0.8001], ["O", 0.8367, 0.4707, 0.7732], ["La", 0.6452, 0.3514, 0.6076], ["O", 0.3619, 0.7596, 0.6925], ["O", 0.8348, 0.45, 0.6235], ["O", 0.5539, 0.5863, 0.8117], ["O", 0.985, 0.4709, 0.4882], ["O", 0.7903, 0.0478, 0.7231], ["O", 0.4105, 0.8686, 0.5527], ["O", 0.2966, 0.1374, 0.5508], ["Al", 0.1682, 0.0971, 0.8565], ["O", 0.5843, 0.0663, 0.5554], ["La", 0.9495, 0.8902, 0.8821], ["La", 0.2243, 0.6037, 0.7211], ["Al", 0.026, 0.6297, 0.6546], ["La", 0.1035, 0.2878, 0.5137], ["O", 0.3005, 0.6171, 0.7912], ["La", 0.6027, 0.3867, 0.8254], ["La", 0.4675, 0.5231, 0.93], ["O", 0.3077, 0.0273, 0.8514], ["O", 0.8567, 0.6907, 0.5344], ["O", 0.8608, 0.3737, 0.9848], ["O", 0.1141, 0.4259, 0.5663], ["O", 0.3254, 0.32, 0.7555], ["O", 0.1351, 0.8404, 0.5582], ["O", 0.2446, 0.0728, 0.9589], ["Al", 0.531, 0.9399, 0.5305], ["La", 0.6607, 0.0257, 0.6234], ["O", 0.1333, 0.7358, 0.6659], ["La", 0.4649, 0.2409, 0.5237], ["La", 0.2507, 0.4065, 0.8163], ["O", 0.1283, 0.6271, 0.457], ["O", 0.5536, 0.2003, 0.6483], ["O", 0.5555, 0.2156, 0.9624]]}, "definitions": "The barrier for holes is the channel's valence edge less the insulator's, and that for electrons is the insulator's conduction edge less the channel's. By our own rule, the glass's valence edge passes over one filled level for every 20 anions, which in oxides usually puts it 0.2 to 0.7 eV under the highest, and with nitrogen can put it further. Its conduction edge passes over up to as many empty levels that are spread over fewer than ten atoms.", "run_times": ["r²SCAN and HSE06 on the channel's crystal in our DFT code (8 atoms): 44 s on 16 vCPUs (Intel Xeon).", "melt, quench and vibrations of the glass with PET-MAD, 6 runs (100 atoms): 1,351 to 2,062 s each on 4 vCPUs (AMD EPYC).", "r²SCAN relaxation of the glass in our DFT code, 6 runs (100 atoms): 191 to 629 s each on 16 vCPUs (AMD EPYC, Intel Xeon).", "levels of the glass in our DFT code, once with HSE06 and twice with dielectric-dependent PBE0, 6 runs (100 atoms): 270 to 634 s each on 16 vCPUs (AMD EPYC, Intel Xeon).", "melt and quench of the insulator on the channel with PET-MAD, 10 runs (219 atoms): 540 to 3,823 s each on 16 vCPUs (AMD EPYC, Intel Xeon).", "r²SCAN relaxation of the stack in our DFT code, 10 runs (219 atoms): 347 to 895 s each on 16 vCPUs (AMD EPYC, Intel Xeon)."]}